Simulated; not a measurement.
{"series": "On surfaces of Al₂O₃ that end in a halide, AlCl(CH₃)₂ hands one Cl to a metal atom, and leaves with one of the surface's halogen atoms", "what_changes": "the face or the site", "about": "These values are gathered from the members' own records, and the series may have further members that aren't given here. A pair of members is compared in the methods that have both. The methods disagree on it if two put it in opposite orders, each by more than any stated margin, and it's otherwise too close to tell if one is within that margin. Signs are counted likewise. A percentage is null where the mean size is within the margin. Agreement between methods doesn't show that they're right.", "quantities": [{"quantity": "the barrier from the lowest earlier minimum on the surface to the saddle, in eV", "methods_and_checks": ["A model of a step in thermal atomic layer etching. Materials and reagents are varied systematically, so this pair needn't be a known or workable etch. A star marks what is bound to the surface. Each gas is the one written molecule, though some would condense or form dimers, as those of Al and Ga do strongly. Plane-wave PAW DFT on slabs in the DFT code, with no zero-point terms. A learned potential proposed the structures, r²SCAN+rVV10 converged them, and any other method is a single point on those. This sort missed our check against the temperatures at which chlorosilanes begin to exchange Cl for F on fluoride powders, which tests only an order. Over 14 cases, the path's highest point over the free reagent in r²SCAN+rVV10 put 16 of 22 like pairs (73%) in the measured order, where the mark was 75% and chance gives 50%. No other reagent or sort of surface was tested. Si(CH₃)₄, which doesn't react, lay above SiCl₄ on 5 of the 5 fluorides that have both values, where the mark was 5 of 6. No single step's measured barrier was found. RPBE has no dispersion term, so can put a state that dispersion binds, as it does a large adsorbed molecule, far too high. The methods' agreement is therefore also counted without it. A search with twice the effort and another seed led DFT to a highest saddle or a product over 0.1 eV lower in 8 of 28 repeated cases (by up to 1.19 eV), and to another sort of outcome in 3. On bare oxides alone, it found a lower one in 4 of 7. "], "members": [{"member": "amorphous Al₂O₃ with 7.2 F per nm²", "note": "F* + AlCl(CH₃)₂ → Cl* + AlF(CH₃)₂. Al goes to a terminal F of the same Al atom. The Al–F bond is already made at the path's start, and its forming may have a barrier. The path starts after a move of one of the surface's F, whose barrier is unknown. In r²SCAN+rVV10 this path's own products lie 1.2 eV above the saddle. No path was converged up to one of its minima, so a higher saddle may lie there. It's on the prepared surface, which can rebuild to a lower form. Its own record lists a doubt.", "r²SCAN+rVV10": 0.8, "HSE06-D3(BJ)": 0.85, "rev-vdW-DF2": 0.73, "RPBE": 0.75, "ωB97M-V": 0.78}, {"member": "fluorinated α-Al₂O₃(0001), with 10.2 F per nm²", "note": "F* + AlCl(CH₃)₂ → Cl* + AlF(CH₃)₂. Al goes to a terminal F of the same Al atom. The Al–F bond is already made at the path's start, and its forming may have a barrier. In r²SCAN+rVV10 this path's own products lie 1.6 eV above the saddle. It's on the prepared surface, which can rebuild to a lower form. Its own record lists a doubt.", "r²SCAN+rVV10": 0.12, "HSE06-D3(BJ)": 0.15, "rev-vdW-DF2": 0.14, "RPBE": 0.22, "ωB97M-V": 0.09}, {"member": "fluorinated α-Al₂O₃(0001), with 15.3 F per nm²", "note": "F* + AlCl(CH₃)₂ → Cl* + AlF(CH₃)₂. Al goes to a bridging F of the same Al atom. The path also pulls the metal atom from its site. In r²SCAN+rVV10 this path's own products lie 1.6 eV above the saddle. Its path ends far above the lowest product."}], "agreement": {"margin": 0.03, "all methods but RPBE": {"on_each_member's_sign": {"agree": 2, "disagree": 0}, "on_each_pair's_order": {"agree": 1, "disagree": 0}}, "all methods": {"on_each_member's_sign": {"agree": 2, "disagree": 0}, "on_each_pair's_order": {"agree": 1, "disagree": 0}}, "HSE06-D3(BJ) against r²SCAN+rVV10": {"on_each_member's_sign": {"agree": 2, "disagree": 0}, "on_each_pair's_order": {"agree": 1, "disagree": 0}, "mean_difference": 0.04, "mean_absolute_difference_as_percent_of_the_mean_size": 8.7, "mean_absolute_difference_in_changes_between_members_as_percent_of_their_mean_size": 2.9}, "rev-vdW-DF2 against r²SCAN+rVV10": {"on_each_member's_sign": {"agree": 2, "disagree": 0}, "on_each_pair's_order": {"agree": 1, "disagree": 0}, "mean_difference": -0.025, "mean_absolute_difference_as_percent_of_the_mean_size": 9.8, "mean_absolute_difference_in_changes_between_members_as_percent_of_their_mean_size": 13.2}, "ωB97M-V against r²SCAN+rVV10": {"on_each_member's_sign": {"agree": 2, "disagree": 0}, "on_each_pair's_order": {"agree": 1, "disagree": 0}, "mean_difference": -0.025, "mean_absolute_difference_as_percent_of_the_mean_size": 5.4, "mean_absolute_difference_in_changes_between_members_as_percent_of_their_mean_size": 1.5}, "RPBE against r²SCAN+rVV10": {"on_each_member's_sign": {"agree": 2, "disagree": 0}, "on_each_pair's_order": {"agree": 1, "disagree": 0}, "mean_difference": 0.025, "mean_absolute_difference_as_percent_of_the_mean_size": 16.3, "mean_absolute_difference_in_changes_between_members_as_percent_of_their_mean_size": 22.1}}}, {"quantity": "the largest rise on the whole way from the reactants to the products, any desorption included, in eV", "methods_and_checks": ["A model of a step in thermal atomic layer etching. Materials and reagents are varied systematically, so this pair needn't be a known or workable etch. A star marks what is bound to the surface. Each gas is the one written molecule, though some would condense or form dimers, as those of Al and Ga do strongly. Plane-wave PAW DFT on slabs in the DFT code, with no zero-point terms. A learned potential proposed the structures, r²SCAN+rVV10 converged them, and any other method is a single point on those. This sort missed our check against the temperatures at which chlorosilanes begin to exchange Cl for F on fluoride powders, which tests only an order. Over 14 cases, the path's highest point over the free reagent in r²SCAN+rVV10 put 16 of 22 like pairs (73%) in the measured order, where the mark was 75% and chance gives 50%. No other reagent or sort of surface was tested. Si(CH₃)₄, which doesn't react, lay above SiCl₄ on 5 of the 5 fluorides that have both values, where the mark was 5 of 6. No single step's measured barrier was found. RPBE has no dispersion term, so can put a state that dispersion binds, as it does a large adsorbed molecule, far too high. The methods' agreement is therefore also counted without it. A search with twice the effort and another seed led DFT to a highest saddle or a product over 0.1 eV lower in 8 of 28 repeated cases (by up to 1.19 eV), and to another sort of outcome in 3. On bare oxides alone, it found a lower one in 4 of 7. "], "members": [{"member": "amorphous Al₂O₃ with 7.2 F per nm²", "note": "F* + AlCl(CH₃)₂ → Cl* + AlF(CH₃)₂. Al goes to a terminal F of the same Al atom. The Al–F bond is already made at the path's start, and its forming may have a barrier. The path starts after a move of one of the surface's F, whose barrier is unknown. In r²SCAN+rVV10 this path's own products lie 1.2 eV above the saddle. No path was converged up to one of its minima, so a higher saddle may lie there. It's on the prepared surface, which can rebuild to a lower form. Its own record lists a doubt.", "r²SCAN+rVV10": 2.0, "HSE06-D3(BJ)": 2.01, "rev-vdW-DF2": 1.71, "RPBE": 0.99, "ωB97M-V": 1.94}, {"member": "fluorinated α-Al₂O₃(0001), with 10.2 F per nm²", "note": "F* + AlCl(CH₃)₂ → Cl* + AlF(CH₃)₂. Al goes to a terminal F of the same Al atom. The Al–F bond is already made at the path's start, and its forming may have a barrier. In r²SCAN+rVV10 this path's own products lie 1.6 eV above the saddle. It's on the prepared surface, which can rebuild to a lower form. Its own record lists a doubt.", "r²SCAN+rVV10": 2.02, "HSE06-D3(BJ)": 1.94, "rev-vdW-DF2": 1.68, "RPBE": 0.82, "ωB97M-V": 1.97}, {"member": "fluorinated α-Al₂O₃(0001), with 15.3 F per nm²", "note": "F* + AlCl(CH₃)₂ → Cl* + AlF(CH₃)₂. Al goes to a bridging F of the same Al atom. The path also pulls the metal atom from its site. In r²SCAN+rVV10 this path's own products lie 1.6 eV above the saddle. Its path ends far above the lowest product."}], "agreement": {"margin": 0.03, "all methods but RPBE": {"on_each_member's_sign": {"agree": 2, "disagree": 0}, "on_each_pair's_order": {"agree": 0, "disagree": 0, "too_close_to_tell": 1}}, "all methods": {"on_each_member's_sign": {"agree": 2, "disagree": 0}, "on_each_pair's_order": {"agree": 0, "disagree": 0, "too_close_to_tell": 1}}, "HSE06-D3(BJ) against r²SCAN+rVV10": {"on_each_member's_sign": {"agree": 2, "disagree": 0}, "on_each_pair's_order": {"agree": 0, "disagree": 0, "too_close_to_tell": 1}, "mean_difference": -0.035, "mean_absolute_difference_as_percent_of_the_mean_size": 2.2, "mean_absolute_difference_in_changes_between_members_as_percent_of_their_mean_size": null}, "rev-vdW-DF2 against r²SCAN+rVV10": {"on_each_member's_sign": {"agree": 2, "disagree": 0}, "on_each_pair's_order": {"agree": 0, "disagree": 0, "too_close_to_tell": 1}, "mean_difference": -0.315, "mean_absolute_difference_as_percent_of_the_mean_size": 15.7, "mean_absolute_difference_in_changes_between_members_as_percent_of_their_mean_size": null}, "ωB97M-V against r²SCAN+rVV10": {"on_each_member's_sign": {"agree": 2, "disagree": 0}, "on_each_pair's_order": {"agree": 0, "disagree": 0, "too_close_to_tell": 1}, "mean_difference": -0.055, "mean_absolute_difference_as_percent_of_the_mean_size": 2.7, "mean_absolute_difference_in_changes_between_members_as_percent_of_their_mean_size": null}, "RPBE against r²SCAN+rVV10": {"on_each_member's_sign": {"agree": 2, "disagree": 0}, "on_each_pair's_order": {"agree": 0, "disagree": 0, "too_close_to_tell": 1}, "mean_difference": -1.1, "mean_absolute_difference_as_percent_of_the_mean_size": 55.0, "mean_absolute_difference_in_changes_between_members_as_percent_of_their_mean_size": null}}}, {"quantity": "the saddle's energy from the gas, in eV", "methods_and_checks": ["A model of a step in thermal atomic layer etching. Materials and reagents are varied systematically, so this pair needn't be a known or workable etch. A star marks what is bound to the surface. Each gas is the one written molecule, though some would condense or form dimers, as those of Al and Ga do strongly. Plane-wave PAW DFT on slabs in the DFT code, with no zero-point terms. A learned potential proposed the structures, r²SCAN+rVV10 converged them, and any other method is a single point on those. This sort missed our check against the temperatures at which chlorosilanes begin to exchange Cl for F on fluoride powders, which tests only an order. Over 14 cases, the path's highest point over the free reagent in r²SCAN+rVV10 put 16 of 22 like pairs (73%) in the measured order, where the mark was 75% and chance gives 50%. No other reagent or sort of surface was tested. Si(CH₃)₄, which doesn't react, lay above SiCl₄ on 5 of the 5 fluorides that have both values, where the mark was 5 of 6. No single step's measured barrier was found. RPBE has no dispersion term, so can put a state that dispersion binds, as it does a large adsorbed molecule, far too high. The methods' agreement is therefore also counted without it. A search with twice the effort and another seed led DFT to a highest saddle or a product over 0.1 eV lower in 8 of 28 repeated cases (by up to 1.19 eV), and to another sort of outcome in 3. On bare oxides alone, it found a lower one in 4 of 7. "], "members": [{"member": "amorphous Al₂O₃ with 7.2 F per nm²", "note": "F* + AlCl(CH₃)₂ → Cl* + AlF(CH₃)₂. Al goes to a terminal F of the same Al atom. The Al–F bond is already made at the path's start, and its forming may have a barrier. The path starts after a move of one of the surface's F, whose barrier is unknown. In r²SCAN+rVV10 this path's own products lie 1.2 eV above the saddle. No path was converged up to one of its minima, so a higher saddle may lie there. It's on the prepared surface, which can rebuild to a lower form. Its own record lists a doubt.", "r²SCAN+rVV10": -1.18, "HSE06-D3(BJ)": -1.18, "rev-vdW-DF2": -0.98, "RPBE": -0.16, "ωB97M-V": -1.18}, {"member": "fluorinated α-Al₂O₃(0001), with 10.2 F per nm²", "note": "F* + AlCl(CH₃)₂ → Cl* + AlF(CH₃)₂. Al goes to a terminal F of the same Al atom. The Al–F bond is already made at the path's start, and its forming may have a barrier. In r²SCAN+rVV10 this path's own products lie 1.6 eV above the saddle. It's on the prepared surface, which can rebuild to a lower form. Its own record lists a doubt.", "r²SCAN+rVV10": -1.65, "HSE06-D3(BJ)": -1.63, "rev-vdW-DF2": -1.41, "RPBE": -0.54, "ωB97M-V": -1.66}, {"member": "fluorinated α-Al₂O₃(0001), with 15.3 F per nm²", "note": "F* + AlCl(CH₃)₂ → Cl* + AlF(CH₃)₂. Al goes to a bridging F of the same Al atom. The path also pulls the metal atom from its site. In r²SCAN+rVV10 this path's own products lie 1.6 eV above the saddle. Its path ends far above the lowest product."}], "agreement": {"margin": 0.03, "all methods but RPBE": {"on_each_member's_sign": {"agree": 2, "disagree": 0}, "on_each_pair's_order": {"agree": 1, "disagree": 0}}, "all methods": {"on_each_member's_sign": {"agree": 2, "disagree": 0}, "on_each_pair's_order": {"agree": 1, "disagree": 0}}, "HSE06-D3(BJ) against r²SCAN+rVV10": {"on_each_member's_sign": {"agree": 2, "disagree": 0}, "on_each_pair's_order": {"agree": 1, "disagree": 0}, "mean_difference": 0.01, "mean_absolute_difference_as_percent_of_the_mean_size": 0.7, "mean_absolute_difference_in_changes_between_members_as_percent_of_their_mean_size": 4.3}, "rev-vdW-DF2 against r²SCAN+rVV10": {"on_each_member's_sign": {"agree": 2, "disagree": 0}, "on_each_pair's_order": {"agree": 1, "disagree": 0}, "mean_difference": 0.22, "mean_absolute_difference_as_percent_of_the_mean_size": 15.5, "mean_absolute_difference_in_changes_between_members_as_percent_of_their_mean_size": 8.5}, "ωB97M-V against r²SCAN+rVV10": {"on_each_member's_sign": {"agree": 2, "disagree": 0}, "on_each_pair's_order": {"agree": 1, "disagree": 0}, "mean_difference": -0.005, "mean_absolute_difference_as_percent_of_the_mean_size": 0.4, "mean_absolute_difference_in_changes_between_members_as_percent_of_their_mean_size": 2.1}, "RPBE against r²SCAN+rVV10": {"on_each_member's_sign": {"agree": 2, "disagree": 0}, "on_each_pair's_order": {"agree": 1, "disagree": 0}, "mean_difference": 1.06, "mean_absolute_difference_as_percent_of_the_mean_size": 75.3, "mean_absolute_difference_in_changes_between_members_as_percent_of_their_mean_size": 19.1}}}, {"quantity": "the adsorption energy, in eV", "methods_and_checks": ["A model of a step in thermal atomic layer etching. Materials and reagents are varied systematically, so this pair needn't be a known or workable etch. A star marks what is bound to the surface. Each gas is the one written molecule, though some would condense or form dimers, as those of Al and Ga do strongly. Plane-wave PAW DFT on slabs in the DFT code, with no zero-point terms. A learned potential proposed the structures, r²SCAN+rVV10 converged them, and any other method is a single point on those. This sort missed our check against the temperatures at which chlorosilanes begin to exchange Cl for F on fluoride powders, which tests only an order. Over 14 cases, the path's highest point over the free reagent in r²SCAN+rVV10 put 16 of 22 like pairs (73%) in the measured order, where the mark was 75% and chance gives 50%. No other reagent or sort of surface was tested. Si(CH₃)₄, which doesn't react, lay above SiCl₄ on 5 of the 5 fluorides that have both values, where the mark was 5 of 6. No single step's measured barrier was found. RPBE has no dispersion term, so can put a state that dispersion binds, as it does a large adsorbed molecule, far too high. The methods' agreement is therefore also counted without it. A search with twice the effort and another seed led DFT to a highest saddle or a product over 0.1 eV lower in 8 of 28 repeated cases (by up to 1.19 eV), and to another sort of outcome in 3. On bare oxides alone, it found a lower one in 4 of 7. "], "members": [{"member": "amorphous Al₂O₃ with 7.2 F per nm²", "note": "F* + AlCl(CH₃)₂ → Cl* + AlF(CH₃)₂. The gas is bound as an adduct, by its Al to the surface's F. It's on the prepared surface, which can rebuild to a lower form. Its own record lists a doubt.", "r²SCAN+rVV10": -1.98, "HSE06-D3(BJ)": -2.03, "rev-vdW-DF2": -1.71, "RPBE": -0.91, "ωB97M-V": -1.95}, {"member": "fluorinated α-Al₂O₃(0001), with 10.2 F per nm²", "note": "F* + AlCl(CH₃)₂ → Cl* + AlF(CH₃)₂. The gas is bound as an adduct, by its Al to the surface's F. It's on the prepared surface, which can rebuild to a lower form. Its own record lists a doubt.", "r²SCAN+rVV10": -1.77, "HSE06-D3(BJ)": -1.78, "rev-vdW-DF2": -1.55, "RPBE": -0.76, "ωB97M-V": -1.75}, {"member": "fluorinated α-Al₂O₃(0001), with 15.3 F per nm²", "note": "F* + AlCl(CH₃)₂ → Cl* + AlF(CH₃)₂. Its own record lists a doubt.", "r²SCAN+rVV10": -0.4, "HSE06-D3(BJ)": -0.51, "rev-vdW-DF2": -0.34, "RPBE": 0.23, "ωB97M-V": -0.43}], "agreement": {"margin": 0.03, "all methods but RPBE": {"on_each_member's_sign": {"agree": 3, "disagree": 0}, "on_each_pair's_order": {"agree": 3, "disagree": 0}}, "all methods": {"on_each_member's_sign": {"agree": 2, "disagree": 1}, "on_each_pair's_order": {"agree": 3, "disagree": 0}}, "HSE06-D3(BJ) against r²SCAN+rVV10": {"on_each_member's_sign": {"agree": 3, "disagree": 0}, "on_each_pair's_order": {"agree": 3, "disagree": 0}, "mean_difference": -0.0567, "mean_absolute_difference_as_percent_of_the_mean_size": 4.1, "mean_absolute_difference_in_changes_between_members_as_percent_of_their_mean_size": 6.3}, "rev-vdW-DF2 against r²SCAN+rVV10": {"on_each_member's_sign": {"agree": 3, "disagree": 0}, "on_each_pair's_order": {"agree": 3, "disagree": 0}, "mean_difference": 0.183, "mean_absolute_difference_as_percent_of_the_mean_size": 13.3, "mean_absolute_difference_in_changes_between_members_as_percent_of_their_mean_size": 13.3}, "ωB97M-V against r²SCAN+rVV10": {"on_each_member's_sign": {"agree": 3, "disagree": 0}, "on_each_pair's_order": {"agree": 3, "disagree": 0}, "mean_difference": 0.00667, "mean_absolute_difference_as_percent_of_the_mean_size": 1.9, "mean_absolute_difference_in_changes_between_members_as_percent_of_their_mean_size": 3.8}, "RPBE against r²SCAN+rVV10": {"on_each_member's_sign": {"agree": 2, "disagree": 1}, "on_each_pair's_order": {"agree": 3, "disagree": 0}, "mean_difference": 0.903, "mean_absolute_difference_as_percent_of_the_mean_size": 65.3, "mean_absolute_difference_in_changes_between_members_as_percent_of_their_mean_size": 27.8}}}, {"quantity": "the reaction energy, in eV", "methods_and_checks": ["A model of a step in thermal atomic layer etching. Materials and reagents are varied systematically, so this pair needn't be a known or workable etch. A star marks what is bound to the surface. Each gas is the one written molecule, though some would condense or form dimers, as those of Al and Ga do strongly. Plane-wave PAW DFT on slabs in the DFT code, with no zero-point terms. A learned potential proposed the structures, r²SCAN+rVV10 converged them, and any other method is a single point on those. This sort missed our check against the temperatures at which chlorosilanes begin to exchange Cl for F on fluoride powders, which tests only an order. Over 14 cases, the path's highest point over the free reagent in r²SCAN+rVV10 put 16 of 22 like pairs (73%) in the measured order, where the mark was 75% and chance gives 50%. No other reagent or sort of surface was tested. Si(CH₃)₄, which doesn't react, lay above SiCl₄ on 5 of the 5 fluorides that have both values, where the mark was 5 of 6. No single step's measured barrier was found. RPBE has no dispersion term, so can put a state that dispersion binds, as it does a large adsorbed molecule, far too high. The methods' agreement is therefore also counted without it. A search with twice the effort and another seed led DFT to a highest saddle or a product over 0.1 eV lower in 8 of 28 repeated cases (by up to 1.19 eV), and to another sort of outcome in 3. On bare oxides alone, it found a lower one in 4 of 7. "], "members": [{"member": "amorphous Al₂O₃ with 7.2 F per nm²", "note": "F* + AlCl(CH₃)₂ → Cl* + AlF(CH₃)₂. It's on the prepared surface, which can rebuild to a lower form. Its own record lists a doubt.", "r²SCAN+rVV10": 0.02, "HSE06-D3(BJ)": -0.02, "rev-vdW-DF2": 0.0, "RPBE": 0.08, "ωB97M-V": -0.01}, {"member": "fluorinated α-Al₂O₃(0001), with 10.2 F per nm²", "note": "F* + AlCl(CH₃)₂ → Cl* + AlF(CH₃)₂. It's on the prepared surface, which can rebuild to a lower form. Its own record lists a doubt.", "r²SCAN+rVV10": -0.02, "HSE06-D3(BJ)": -0.06, "rev-vdW-DF2": -0.04, "RPBE": 0.04, "ωB97M-V": -0.04}, {"member": "fluorinated α-Al₂O₃(0001), with 15.3 F per nm²", "note": "F* + AlCl(CH₃)₂ → Cl* + AlF(CH₃)₂. The surface after is in the lowest form that was found with the ligand on that atom, and not the path's own. Its own record lists a doubt.", "r²SCAN+rVV10": 0.93, "rev-vdW-DF2": 0.86, "RPBE": 1.09, "HSE06-D3(BJ)": 0.81, "ωB97M-V": 0.85}], "agreement": {"margin": 0.03, "all methods but RPBE": {"on_each_member's_sign": {"agree": 1, "disagree": 0, "too_close_to_tell": 2}, "on_each_pair's_order": {"agree": 2, "disagree": 0, "too_close_to_tell": 1}}, "all methods": {"on_each_member's_sign": {"agree": 1, "disagree": 1, "too_close_to_tell": 1}, "on_each_pair's_order": {"agree": 2, "disagree": 0, "too_close_to_tell": 1}}, "HSE06-D3(BJ) against r²SCAN+rVV10": {"on_each_member's_sign": {"agree": 1, "disagree": 0, "too_close_to_tell": 2}, "on_each_pair's_order": {"agree": 3, "disagree": 0}, "mean_difference": -0.0667, "mean_absolute_difference_as_percent_of_the_mean_size": 20.6, "mean_absolute_difference_in_changes_between_members_as_percent_of_their_mean_size": 8.4}, "rev-vdW-DF2 against r²SCAN+rVV10": {"on_each_member's_sign": {"agree": 1, "disagree": 0, "too_close_to_tell": 2}, "on_each_pair's_order": {"agree": 3, "disagree": 0}, "mean_difference": -0.0367, "mean_absolute_difference_as_percent_of_the_mean_size": 11.3, "mean_absolute_difference_in_changes_between_members_as_percent_of_their_mean_size": 5.3}, "ωB97M-V against r²SCAN+rVV10": {"on_each_member's_sign": {"agree": 1, "disagree": 0, "too_close_to_tell": 2}, "on_each_pair's_order": {"agree": 2, "disagree": 0, "too_close_to_tell": 1}, "mean_difference": -0.0433, "mean_absolute_difference_as_percent_of_the_mean_size": 13.4, "mean_absolute_difference_in_changes_between_members_as_percent_of_their_mean_size": 6.3}, "RPBE against r²SCAN+rVV10": {"on_each_member's_sign": {"agree": 1, "disagree": 0, "too_close_to_tell": 2}, "on_each_pair's_order": {"agree": 3, "disagree": 0}, "mean_difference": 0.0933, "mean_absolute_difference_as_percent_of_the_mean_size": 28.9, "mean_absolute_difference_in_changes_between_members_as_percent_of_their_mean_size": 10.5}}}]}